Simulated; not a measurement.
{"formula": "Pb7O4(BO3)Br3", "space_group": "C2/c", "property": "the band gap as a Kohn–Sham gap plus an explicit derivative discontinuity", "method": {"name": "the GLLB-SC potential, starting from the crystal as relaxed in r²SCAN", "program": "GPAW 26.7.0", "run_in": "GLLB-SC", "in_general": "Kuisma and colleagues' potential (2010) models exact exchange, and jumps when an electron is added. It runs self-consistently on the ground state's structure, in any antiferromagnetic order, without spin–orbit coupling. Against measured gaps (Tran and Blaha's list, 2017), at measured cells, ours err by 0.35 eV without bias for 29 common s–p semiconductors. They average 0.8 eV too high for 19 wide-gap insulators, and 0.9 too low for four copper(I) compounds. GPAW gives the levels and the discontinuity, and our own scripts find the band edges. Any check in JDFTx uses pseudopotentials from an atomic solver of our own, since it can't read GPAW's files."}, "structure": {"cell": {"a": 16.476, "b": 8.943, "c": 21.545, "beta": 98.27}, "sites": [["Pb", "8f", 0.0316, 0.1526, 0.9477], ["Pb", "8f", 0.0387, 0.2394, 0.1138], ["Pb", "8f", 0.1109, 0.461, 0.5147], ["Pb", "8f", 0.115, 0.368, 0.6816], ["Pb", "8f", 0.1424, 0.2312, 0.283], ["Pb", "8f", 0.1885, 0.0654, 0.5773], ["Pb", "8f", 0.2315, 0.1677, 0.8543], ["B", "8f", 0.2173, 0.0039, 0.7143], ["O", "8f", 0.0155, 0.3468, 0.0187], ["O", "8f", 0.065, 0.0445, 0.0496], ["O", "8f", 0.1019, 0.2614, 0.5884], ["O", "8f", 0.1424, 0.4222, 0.1234], ["O", "8f", 0.1901, 0.1066, 0.1717], ["O", "8f", 0.2289, 0.031, 0.2776], ["O", "8f", 0.2317, 0.1463, 0.6945], ["Br", "4c", 0.25, 0.25, 0], ["Br", "4e", 0, 0.9641, 0.25], ["Br", "8f", 0.0737, 0.4627, 0.8491], ["Br", "8f", 0.1694, 0.1397, 0.4152]], "relaxed_in": "r²SCAN", "starting_structure": "a measured one from the Crystallography Open Database"}, "values": {"band_gap_in_GLLB-SC_in_eV": 3.62, "excess_of_the_least_direct_gap_over_the_band_gap_in_GLLB-SC_in_eV": 0.02}, "notes_on_the_results": {"notes": ["Band gap in GLLB-SC, by GPAW, on the structure that r²SCAN gave: 3.62 eV, indirect, from a point near k = (0.17, 0.36, −0.04) to Γ. At their nearest, the two edges' k-points lie 0.26 Å⁻¹ apart. The least direct gap is 3.65 eV, at Γ. Here k is in the reciprocal axes of the conventional cell.", "The Kohn–Sham levels lie 2.57 eV apart, and the derivative discontinuity raises the empty ones by 1.05 eV.", "Band gap in r²SCAN itself, by our DFT code in the ground state: 2.31 eV, indirect, from a point near k = (0.13, 0.4, 0) to Γ."]}, "run_times": {"this_calculation": ["GPAW, GLLB-SC ground state and band-edge search (72 atoms, 9 k-points): 11 h on 32 vCPUs (Intel Xeon)."]}}